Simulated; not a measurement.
{"formula": "Ru(CO)3(BF4)2·3H2O", "space_group": "R-3", "property": "effective masses", "method": {"name": "r²SCAN+rVV10 without spin–orbit coupling or phonons, as the bare bands' conductivity masses, averaged over each edge's carriers at 300 K", "program": "The DFT code and BoltzTraP2 26.3.1"}, "notes": ["A carrier's mass is the harmonic mean over directions.", "The distance to the next band is the least at one k-point, among the states within 0.1 eV of the edge.", "A density-of-states mass gives the effective density of states at 300 K, and can lie under the conductivity mass where a band isn't parabolic.", "Values are capped at 50 mₑ. A heavier mass is only rough, and the interpolation's noise can make it far too light.", "Coordinates of k are in the reciprocal axes of the conventional cell.", "The remaining notes are on the crystal's structure and ground state.", "In a crystal of molecules, the gap in r²SCAN+rVV10 was typically 35 to 45% narrower than by G₀W₀ in our tests."], "structure": {"cell": {"a": 7.405, "c": 34.06}, "sites": [["Ru", "6c", 0, 0, 0.0804], ["H", "18f", 0.0411, 0.4488, 0.3852], ["H", "18f", 0.0492, 0.4298, 0.6369], ["B", "6c", 0, 0, 0.2234], ["B", "6c", 0, 0, 0.3555], ["C", "18f", 0.0941, 0.57, 0.7793], ["O", "18f", 0.0486, 0.4852, 0.2015], ["O", "18f", 0.0861, 0.5685, 0.6272], ["F", "6c", 0, 0, 0.1829], ["F", "6c", 0, 0, 0.3144], ["F", "18f", 0.0308, 0.839, 0.3693], ["F", "18f", 0.0441, 0.848, 0.2378]], "relaxed_in": "r²SCAN+rVV10", "starting_structure": "a measured one from the Crystallography Open Database"}, "values": {"electron_mass_mₑ": 9.2, "electron_masses_by_direction_mₑ": {"in the ab plane": 8.8, "along c": 10}, "electron_density_of_states_mass_mₑ": 9.8, "effective_density_of_conduction_states_at_300_K_per_cm3": 7.7e+20, "conduction_bottom_at": "zone-boundary point k = (0.5, 0, 0.5)", "distance_to_the_next_conduction_band_eV": 0.0, "hole_mass_mₑ": 37, "hole_masses_by_direction_mₑ": {"in the ab plane": "over 50", "along c": 19}, "hole_density_of_states_mass_mₑ": 22, "effective_density_of_valence_states_at_300_K_per_cm3": 2.7e+21, "valence_top_at": "zone-boundary point k = (0.5, 0, 0.5)", "distance_to_the_next_valence_band_eV": 0.0}, "ground_state": {"method": "r²SCAN+rVV10", "program": "dft", "energy_above_hull_meV_per_atom": 15, "magnetic_order": "none"}, "notes_on_the_results": {"notes": ["Holes, whose edge lies at the zone-boundary point k = (0.5, 0, 0.5): 70 mₑ in the ab plane and 19.0 along c, with a harmonic mean of 36.9. Their density-of-states mass, with all bands and valleys, is 22.4 mₑ. At the edge's own wavevector, the next band lies 0.07 eV lower. Among the states within 0.1 eV of the edge, that vertical distance falls to zero.", "The remaining notes are on the crystal's structure and ground state.", "Its volume ends 6% smaller than in the measured structure from which it began. The calculation leaves out thermal and zero-point expansion."], "on_the_method": {"known_error": "We have no test on crystals of molecules or on bands as narrow as its electrons' and holes', whose masses depend strongly on the functional, and whose real carriers often hop as small polarons."}}, "run_times": {"this_property": ["r²SCAN+rVV10 single point with band energies, 5 runs (52 atoms, 25 k-points): from 22 s (bands at 20 k-points) to 2.3 min (bands at 320 k-points) on 16 vCPUs (Intel Xeon), summing to 5.3 min.", "BoltzTraP2, band interpolation and Boltzmann transport (52 atoms, 10 bands, 166 irreducible k-points): 5 s on 4 vCPUs (AMD EPYC).", "Together these used 85 vCPU-minutes."]}}